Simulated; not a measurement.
{"formula": "LaPaGe2O8", "space_group": "I-4m2", "property": "electric field gradients and quadrupole couplings", "method": {"name": "r²SCAN", "program": "dft", "known_error": "In our tests on 74 crystals, 83 quadrupole couplings of various elements lay typically 10% from the measured ones, and within 25% four times in five, though small ones can be far off."}, "notes": ["The gradients are for atoms at rest. Vzz is the tensor's principal value of largest size. A coupling is the size of eQVzz/h, for the isotope's tabulated quadrupole moment Q (Stone, IAEA, INDC(NDS)-0833, 2021). A site's number counts its element's sites in the structure's order. The gradients are calculated with harder PAW data than usual, which can change the gradients at elements other than Pa by about a tenth.", "Spin–orbit coupling is left out, which can move the gradients at and beside Pa. In our tests it moved some heavy elements' by next to nothing, and Bi's in Bi₂Se₃ by over half.", "The remaining notes are on the crystal's structure and ground state.", "Few compounds of Pa have been made, so a missing competing phase is likelier than usual.", "Where empty 5f levels set the gap, that in r²SCAN can be far narrower than a hybrid functional's, and we haven't tested it against measurement.", "With spin–orbit coupling a gap in r²SCAN is usually too narrow, so it needn't be nearer the real one than the gap without."], "values": {"sites": {"La": {"Vzz_1e21_V_per_m2": 8.73, "asymmetry": 0.0, "isotope": "139La", "quadrupole_coupling_size_MHz": 43.5, "highest_NQR_line_MHz": 9.32}, "Pa": {"Vzz_1e21_V_per_m2": -20.0, "asymmetry": 0.0, "Vzz_axis": "along c"}, "Ge1": {"Vzz_1e21_V_per_m2": -2.26, "asymmetry": 0.0, "isotope": "73Ge", "quadrupole_coupling_size_MHz": 10.7, "highest_NQR_line_MHz": 1.79}, "Ge2": {"Vzz_1e21_V_per_m2": -8.45, "asymmetry": 0.0, "isotope": "73Ge", "quadrupole_coupling_size_MHz": 40.1, "highest_NQR_line_MHz": 6.68}, "O1": {"Vzz_1e21_V_per_m2": 9.48, "asymmetry": 0.05, "isotope": "17O", "quadrupole_coupling_size_MHz": 5.87, "highest_NQR_line_MHz": 1.76}, "O2": {"Vzz_1e21_V_per_m2": 7.78, "asymmetry": 0.17, "isotope": "17O", "quadrupole_coupling_size_MHz": 4.82, "highest_NQR_line_MHz": 1.44}}}, "structure": {"cell": {"a": 7.208, "c": 6.471}, "sites": [["La", "2a", 0, 0, 0], ["Pa", "2c", 0, 0.5, 0.25], ["Ge", "2b", 0, 0, 0.5], ["Ge", "2d", 0, 0.5, 0.75], ["O", "8i", 0.1925, 0, 0.6685], ["O", "8i", 0.3261, 0, 0.0612]], "relaxed_in": "r²SCAN", "starting_structure": "a calculated one from the Alexandria database"}, "ground_state": {"method": "r²SCAN", "program": "dft", "energy_above_hull_meV_per_atom": 54, "magnetic_order": "none"}, "run_times": {"this_property": ["r²SCAN single point with electric field gradients (12 atoms, 6×6×6 k-mesh, 800 eV cutoff): 43 s on 4 vCPUs (Intel Xeon)."]}}